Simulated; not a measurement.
{"material": "Cmcm BaCu₄S₃(010) on R-3m NaTmS₂(0001)", "family": "junctions of semiconductors and insulators", "design": {"substrate": "NaTmS2", "film": "BaCu4S3", "fit": 1}, "method": "One abrupt interface between two stoichiometric slabs in vacuum, at 0 K, with the film strained to the substrate. Indices are on the axes of each space group's standard setting. Each crystal was relaxed beforehand in r²SCAN+rVV10 in VASP. The learned potential PET-MAD ranked its faces and endings, and with D3 chose the arrangement, and but for magnetic metals and some other magnets set the film's thinning and inner displacements and each slab's far face, which DFT holds as they are. r²SCAN+rVV10 in our DFT code (PAW, 480 eV, dipole correction) relaxed up to 6 Å on each side of the interface, and the same atoms of each slab alone, for up to three pairs of endings. The values are those of the pair with the highest work of separation less the cost of its two cuts, which is the potential's less what the bare slabs gain in DFT. Band edges are those of the unstrained bulk crystals in HSE06, plus any spin–orbit shift from r²SCAN in VASP, lined up by the atoms' potentials in each slab's middle, and followed to the interface along any field there.", "check_against_measurements": {"summary": "The valence offsets were compared with published measurements on 103 pairs, whatever face was measured, and the conduction offsets on 40, many of them derived from measured gaps. They were 0.91 and 0.93 eV off (root mean square). Half of the valence offsets were within 0.38 eV, but 19 missed by over 1 eV, and the worst by 3.9 eV. Sorted afterwards, those with a face that is said to be made neutral by a partly filled plane, or with a warning of a field, did no better than predicting no change, and those with a gap of over 6 eV were about 1.2 eV off. The work and the dipole are unchecked. About a fifth of the library was added after this comparison: most of its magnets, ordered alloys and semimetals, every crystal of over 24 atoms, and those with Pr, Nd or a noble gas.", "properties": {"valence offset": {"bar": "missed, with a mean error in a change of 0.92 eV, against a bar of 0.35 and 1.76 for predicting no change", "least_change_taken_as_resolved": "0.95 eV"}, "conduction offset": {"bar": "missed, with a mean error in a change of 0.70 eV, against a bar of 0.35 and 1.42 for predicting no change", "least_change_taken_as_resolved": "0.95 eV"}}}, "known_limit": "Where our DFT code holds a lanthanide's 4f shell in the core, it uses pslibrary's PAW files with an added f projector. That projector was set by agreement with VASP, so a repeat in VASP isn't wholly independent. Our DFT code often warns that a k-mesh, which is shifted off Γ, lacks the crystal's symmetry. For 107 bulk crystals with that warning, the HSE06 gaps were within 0.1 eV of VASP's. Its effect on the slabs is untested.", "warnings": ["The 4f electrons of Tm are held in the core, as for a trivalent atom, by pslibrary's PAW files with an added f projector that was set by agreement with VASP.", "Nothing tests how far the two crystals would react in time, or whether this interface could be grown. Other faces, endings or oxygen contents can give very different values."], "caution": "Some of these results are doubtful; see the notes after them.", "substrate": {"formula": "NaTmS2", "space_group": "R-3m", "lattice_lengths_A": [3.896, 3.896, 19.649], "face": "(0001)", "cells_in_the_ending": 2, "outer_planes_before_relaxing": "Na, S₂ at 1.8 Å", "on_the_relaxed_bare_face": "each element's outermost atom lies at a depth of 0.0 Å for Na, 1.4 Å for S and 2.9 Å for Tm", "hse06_gap_eV": 3.17, "r2scan_rvv10_gap_without_spin_orbit_coupling_eV": 2.67, "spin_orbit_coupling_included": true, "bare_ionisation_energy_eV": 3.58, "bare_electron_affinity_eV": 0.41}, "film": {"formula": "BaCu4S3", "space_group": "Cmcm", "lattice_lengths_A": [3.927, 14.27, 10.082], "face": "(010)", "cells_in_the_ending": 1, "outer_planes_before_relaxing": "Ba, S₂ at 1.5 Å, Cu₂ at 2.3 Å, S at 2.8 Å (the cut goes through a plane of Ba₂, and leaves it partly filled, with Ba)", "on_the_relaxed_bare_face": "each element's outermost atom lies at a depth of 0.0 Å for Ba, 0.5 Å for S and 1.2 Å for Cu", "note": "The lattice lengths are the unstrained crystal's, and the bare levels the strained film's.", "hse06_gap_eV": 0.87, "r2scan_rvv10_gap_without_spin_orbit_coupling_eV": 0.17, "spin_orbit_coupling_included": true, "bare_ionisation_energy_eV": 3.3, "bare_electron_affinity_eV": 2.43}, "fit": "2 cells of BaCu₄S₃(010) on 6 of NaTmS₂(0001), with [100] along [11-20], in 78.9 Å² and 200 atoms; the film is strained by +0.4% and −0.8% in the plane and +0.5% along its normal", "values": {"valence_offset_eV": 1.75, "conduction_offset_eV": -0.55, "work_of_separation_J_per_m2": 1.06, "shortest_distance_across_A": 2.58, "interface_dipole_eV": 1.47, "alignment": "straddling (type I), with the lower conduction edge in BaCu₄S₃ and the higher valence edge in BaCu₄S₃"}, "standard_errors": {}, "definitions": {"valence_offset_eV": "The film's valence edge less the substrate's.", "conduction_offset_eV": "The film's conduction edge less the substrate's.", "work_of_separation_J_per_m2": "The energy to part the interface into two relaxed slabs, with the film still strained.", "shortest_distance_across_A": "The shortest distance between an atom of the substrate and one of the film.", "interface_dipole_eV": "How far joining raises the film's levels against the substrate's, from where a common vacuum level puts them."}, "search": ["the learned potential PET-MAD, with D3's dispersion, relaxed 32 placings, and has a work of separation of 1.19 J/m² for this one", "NaTmS₂(0001) is made neutral by a partly filled outer plane, and ends, before relaxing and in 2 cells of its face, in Na, S₂ at 1.8 Å", "BaCu₄S₃ ends, before relaxing and in one cell of its face, in Ba, S₂ at 1.5 Å, Cu₂ at 2.3 Å, S at 2.8 Å (the cut goes through a plane of Ba₂, and leaves it partly filled, with Ba)", "the potential has no spin, and was given Y in place of Tm"], "other_endings": [], "bonding": "shortest distance across 2.58 Å (S–Na, the film's atom first); contacts within 1.17 times their covalent radii and 0.7 Å of both atoms' shortest: S–Na 6.3 per nm² at 2.58–3.16 Å, Cu–Na 5.1 per nm² at 2.85–3.48 Å, Ba–S 7.6 per nm² at 3.08–3.47 Å", "structure": {"cell_A": [[-1.948, 3.374, 0.0], [-17.532, -10.122, 0.0], [0.0, 0.0, 61.44]], "symbols": "Na S S Tm Tm S S Na Na S S Tm Tm S S Na Na S S Tm Tm S S Na Na S S Tm Tm S S Na Na S S Tm Tm S S Na Na S S Tm Tm S S Na Na S S Tm Tm S S Na Na S S Tm Tm S S Na Na S S Tm Tm S S Na Ba S S Cu Cu S Cu Cu Cu Cu S Cu Cu S S Ba Ba S S Cu Cu S Cu Cu Cu Cu S Cu Cu S S Ba Ba S S Cu Cu S Cu Cu Cu Cu S Cu Cu S S Ba Ba S S Cu Cu S Cu Cu Cu Cu S Cu Cu S S Ba Ba S S Cu Cu S Cu Cu Cu Cu S Cu Cu S S Ba Ba S S Cu Cu S Cu Cu Cu Cu S Cu Cu S S Ba Ba S S Cu Cu S Cu Cu Cu Cu S Cu Cu S S Ba Ba S S Cu Cu S Cu Cu Cu Cu S Cu Cu S S Ba", "substrate_atoms": 72, "positions_from_the_learned_potential_A": [[-3.92, -0.02, 6.92], [-5.85, -1.12, 8.34], [-1.95, -1.13, 8.29], [-1.93, 1.13, 9.83], [-3.92, -2.26, 9.87], [-3.88, 0.01, 11.39], [-5.86, -3.38, 11.39], [-1.95, -1.12, 13.17], [-5.84, -1.12, 13.17], [-3.9, -2.25, 14.96], [-1.95, 1.12, 14.96], [-0.0, 0.0, 16.45], [-3.9, 0.0, 16.45], [-1.95, -1.12, 17.94], [-5.84, -1.12, 17.94], [-1.95, 1.12, 19.72], [-3.9, -2.25, 19.72], [-3.89, 0.01, 21.5], [-0.02, -0.01, 21.44], [-5.85, -1.12, 23.01], [-1.92, -1.1, 22.99], [-1.89, 1.17, 24.55], [-3.84, -2.21, 24.59], [-3.7, 0.14, 26.14], [-9.77, -3.39, 6.92], [-11.69, -4.5, 8.34], [-7.8, -4.5, 8.29], [-7.78, -2.24, 9.83], [-9.76, -5.63, 9.87], [-9.72, -3.36, 11.39], [-11.71, -6.76, 11.39], [-7.79, -4.5, 13.17], [-11.69, -4.5, 13.17], [-9.74, -5.62, 14.96], [-7.79, -2.25, 14.96], [-5.84, -3.37, 16.45], [-9.74, -3.37, 16.45], [-7.79, -4.5, 17.94], [-11.69, -4.5, 17.94], [-7.79, -2.25, 19.72], [-9.74, -5.62, 19.72], [-9.76, -3.39, 21.65], [-5.86, -3.38, 21.54], [-11.72, -4.52, 23.24], [-9.77, -1.15, 23.18], [-7.7, -2.21, 24.63], [-9.75, -5.63, 24.78], [-10.82, -3.98, 26.96], [-15.61, -6.76, 6.92], [-17.53, -7.87, 8.34], [-13.64, -7.87, 8.29], [-13.62, -5.62, 9.83], [-15.61, -9.01, 9.87], [-15.57, -6.74, 11.39], [-0.02, -0.01, 11.39], [-13.64, -7.87, 13.17], [-17.53, -7.87, 13.17], [-15.58, -9.0, 14.96], [-13.64, -5.62, 14.96], [-11.69, -6.75, 16.45], [-15.58, -6.75, 16.45], [-13.64, -7.87, 17.94], [-17.53, -7.87, 17.94], [-13.64, -5.62, 19.72], [-15.58, -9.0, 19.72], [-15.58, -6.74, 21.42], [-11.64, -6.72, 21.6], [-17.51, -7.85, 22.93], [-13.63, -7.87, 22.97], [-13.78, -5.7, 24.61], [-15.63, -9.02, 24.44], [-17.45, -10.05, 26.28], [-10.95, -4.02, 54.52], [-8.04, -4.59, 54.02], [-11.91, -6.81, 54.02], [-17.06, -7.55, 53.27], [-13.61, -5.55, 53.27], [-15.34, -6.55, 52.26], [-11.06, -6.38, 51.94], [-8.89, -5.02, 51.95], [-13.28, -7.6, 51.74], [-15.43, -8.86, 51.73], [-10.95, -4.02, 51.15], [-9.0, -2.85, 50.51], [-12.92, -5.19, 50.51], [-16.12, -9.22, 49.63], [-12.61, -7.25, 49.63], [-9.98, -5.7, 48.26], [-15.34, -6.55, 48.15], [-9.21, -3.04, 46.78], [-12.71, -5.0, 46.78], [-16.34, -9.41, 45.96], [-12.39, -7.06, 45.95], [-14.37, -8.24, 45.46], [-11.98, -4.7, 44.66], [-9.92, -3.32, 44.66], [-14.3, -5.86, 44.58], [-16.36, -7.23, 44.57], [-9.98, -5.7, 43.77], [-8.01, -4.52, 43.28], [-11.95, -6.88, 43.28], [-17.09, -7.53, 42.46], [-13.59, -5.56, 42.46], [-10.96, -4.02, 41.09], [-14.37, -8.24, 40.98], [-8.23, -4.72, 39.61], [-11.73, -6.69, 39.6], [-17.31, -7.72, 38.79], [-13.37, -5.37, 38.78], [-15.34, -6.55, 38.29], [-12.95, -3.01, 37.49], [-8.94, -5.01, 37.49], [-13.32, -7.54, 37.41], [-17.34, -5.54, 37.4], [-10.96, -4.02, 36.6], [-8.98, -2.84, 36.11], [-12.93, -5.2, 36.11], [-16.12, -9.22, 35.29], [-12.61, -7.25, 35.29], [-9.98, -5.7, 33.92], [-15.34, -6.55, 33.81], [-9.21, -3.04, 32.43], [-12.71, -5.0, 32.43], [-16.33, -9.36, 31.6], [-12.42, -7.09, 31.62], [-14.38, -8.22, 31.0], [-12.08, -4.62, 30.33], [-9.89, -3.44, 30.35], [-14.3, -5.94, 30.19], [-16.48, -7.16, 30.12], [-9.97, -5.7, 29.7], [-10.06, -1.32, 28.91], [-11.8, -6.68, 28.87], [-17.14, -7.48, 27.98], [-13.44, -5.38, 28.18], [-14.17, -8.04, 26.94], [-2.18, 1.04, 54.52], [-16.81, -9.65, 54.02], [-3.14, -1.75, 54.02], [-8.3, -2.49, 53.27], [-4.85, -0.48, 53.27], [-6.57, -1.49, 52.26], [-2.29, -1.32, 51.94], [-0.13, 0.04, 51.95], [-4.51, -2.54, 51.74], [-6.67, -3.8, 51.73], [-2.19, 1.04, 51.15], [-17.76, -7.91, 50.51], [-4.16, -0.12, 50.51], [-7.35, -4.16, 49.63], [-3.85, -2.19, 49.63], [-1.22, -0.64, 48.26], [-6.57, -1.49, 48.15], [-17.97, -8.1, 46.78], [-3.94, 0.06, 46.78], [-7.57, -4.35, 45.96], [-3.63, -2.0, 45.95], [-5.6, -3.18, 45.46], [-3.21, 0.36, 44.66], [-1.15, 1.74, 44.66], [-5.53, -0.79, 44.58], [-7.6, -2.17, 44.57], [-1.22, -0.64, 43.77], [-16.78, -9.58, 43.28], [-3.19, -1.82, 43.28], [-8.33, -2.47, 42.46], [-4.82, -0.5, 42.46], [-2.19, 1.04, 41.09], [-5.6, -3.17, 40.98], [-17.0, -9.78, 39.61], [-2.97, -1.63, 39.6], [-8.54, -2.66, 38.79], [-4.6, -0.31, 38.78], [-6.57, -1.49, 38.29], [-4.19, 2.05, 37.49], [-0.18, 0.05, 37.49], [-4.56, -2.48, 37.41], [-8.57, -0.48, 37.4], [-2.19, 1.04, 36.6], [-17.75, -7.9, 36.11], [-4.16, -0.14, 36.11], [-7.35, -4.16, 35.29], [-3.85, -2.19, 35.29], [-1.22, -0.64, 33.92], [-6.57, -1.49, 33.81], [-17.97, -8.1, 32.43], [-3.94, 0.06, 32.43], [-7.57, -4.35, 31.63], [-3.63, -2.02, 31.64], [-5.62, -3.2, 31.13], [-3.09, 0.22, 30.34], [-1.3, 1.88, 30.38], [-5.57, -0.86, 30.39], [-7.66, -2.19, 30.21], [-1.22, -0.68, 29.3], [-16.83, -9.5, 28.98], [-5.05, 1.44, 28.91], [-8.44, -2.63, 28.14], [-4.91, -0.7, 28.26], [-7.68, 0.03, 26.91]], "relaxed_positions_A": [[-3.92, -0.02, 6.92], [-5.85, -1.12, 8.34], [-1.95, -1.13, 8.29], [-1.93, 1.13, 9.83], [-3.92, -2.26, 9.87], [-3.88, 0.01, 11.39], [-5.86, -3.38, 11.39], [-1.95, -1.12, 13.17], [-5.84, -1.12, 13.17], [-3.9, -2.25, 14.96], [-1.95, 1.12, 14.96], [0.0, 0.0, 16.45], [-3.9, 0.0, 16.45], [-1.95, -1.12, 17.94], [-5.84, -1.12, 17.94], [-1.95, 1.12, 19.72], [-3.9, -2.25, 19.72], [-3.89, 0.01, 21.5], [-0.02, -0.0, 21.45], [-5.85, -1.13, 22.98], [-1.92, -1.1, 22.95], [-1.9, 1.16, 24.46], [-3.85, -2.22, 24.49], [-3.71, 0.12, 26.05], [-9.77, -3.39, 6.92], [-11.69, -4.5, 8.34], [-7.8, -4.5, 8.29], [-7.78, -2.24, 9.83], [-9.76, -5.63, 9.87], [-9.72, -3.36, 11.39], [-11.71, -6.76, 11.39], [-7.79, -4.5, 13.17], [-11.69, -4.5, 13.17], [-9.74, -5.62, 14.96], [-7.79, -2.25, 14.96], [-5.84, -3.37, 16.45], [-9.74, -3.37, 16.45], [-7.79, -4.5, 17.94], [-11.69, -4.5, 17.94], [-7.79, -2.25, 19.72], [-9.74, -5.62, 19.72], [-9.75, -3.39, 21.66], [-5.86, -3.39, 21.55], [-11.72, -4.51, 23.2], [-9.78, -1.15, 23.15], [-7.7, -2.21, 24.55], [-9.75, -5.63, 24.69], [-10.84, -3.99, 26.96], [-15.61, -6.76, 6.92], [-17.53, -7.87, 8.34], [-13.64, -7.87, 8.29], [-13.62, -5.62, 9.83], [-15.61, -9.01, 9.87], [-15.57, -6.74, 11.39], [-0.02, -0.01, 11.39], [-13.64, -7.87, 13.17], [-17.53, -7.87, 13.17], [-15.58, -9.0, 14.96], [-13.64, -5.62, 14.96], [-11.69, -6.75, 16.45], [-15.58, -6.75, 16.45], [-13.64, -7.87, 17.94], [-17.53, -7.87, 17.94], [-13.64, -5.62, 19.72], [-15.58, -9.0, 19.72], [-15.58, -6.74, 21.43], [-11.65, -6.72, 21.6], [-17.5, -7.85, 22.91], [-13.63, -7.86, 22.95], [-13.78, -5.69, 24.52], [-15.63, -9.02, 24.37], [-17.45, -10.04, 26.24], [-10.97, -4.03, 54.51], [-8.06, -4.6, 54.01], [-11.92, -6.82, 54.01], [-17.08, -7.56, 53.26], [-13.63, -5.55, 53.26], [-15.35, -6.56, 52.25], [-11.07, -6.38, 51.93], [-8.91, -5.03, 51.94], [-13.29, -7.61, 51.73], [-15.45, -8.87, 51.72], [-10.97, -4.03, 51.14], [-9.01, -2.86, 50.5], [-12.94, -5.19, 50.5], [-16.13, -9.22, 49.62], [-12.63, -7.26, 49.62], [-10.0, -5.71, 48.25], [-15.36, -6.56, 48.14], [-9.22, -3.04, 46.77], [-12.72, -5.01, 46.76], [-16.35, -9.42, 45.95], [-12.41, -7.07, 45.94], [-14.38, -8.24, 45.45], [-12.0, -4.71, 44.65], [-9.93, -3.33, 44.65], [-14.31, -5.86, 44.57], [-16.38, -7.24, 44.56], [-10.0, -5.71, 43.76], [-8.03, -4.53, 43.27], [-11.97, -6.89, 43.27], [-17.11, -7.54, 42.45], [-13.6, -5.57, 42.45], [-10.97, -4.03, 41.08], [-14.38, -8.24, 40.97], [-8.25, -4.73, 39.6], [-11.75, -6.7, 39.59], [-17.33, -7.73, 38.78], [-13.38, -5.38, 38.77], [-15.36, -6.56, 38.28], [-12.97, -3.02, 37.48], [-8.96, -5.02, 37.48], [-13.34, -7.55, 37.4], [-17.35, -5.55, 37.39], [-10.97, -4.02, 36.59], [-9.0, -2.84, 36.1], [-12.94, -5.2, 36.1], [-16.13, -9.22, 35.28], [-12.63, -7.26, 35.28], [-10.0, -5.71, 33.91], [-15.36, -6.56, 33.8], [-9.22, -3.04, 32.42], [-12.72, -5.01, 32.42], [-16.35, -9.39, 31.56], [-12.41, -7.08, 31.58], [-14.4, -8.23, 30.95], [-12.09, -4.63, 30.33], [-9.9, -3.46, 30.35], [-14.3, -5.93, 30.16], [-16.48, -7.17, 30.07], [-9.95, -5.7, 29.64], [-10.01, -1.29, 28.95], [-11.8, -6.7, 28.88], [-17.14, -7.51, 27.91], [-13.42, -5.39, 28.13], [-14.15, -8.06, 26.9], [-2.2, 1.04, 54.51], [-16.82, -9.66, 54.01], [-3.16, -1.76, 54.01], [-8.31, -2.5, 53.26], [-4.86, -0.49, 53.26], [-6.59, -1.49, 52.25], [-2.31, -1.32, 51.93], [-0.14, 0.03, 51.94], [-4.53, -2.55, 51.73], [-6.68, -3.81, 51.72], [-2.2, 1.03, 51.14], [-17.78, -7.92, 50.5], [-4.17, -0.13, 50.5], [-7.37, -4.16, 49.62], [-3.86, -2.2, 49.62], [-1.23, -0.65, 48.25], [-6.59, -1.5, 48.14], [-17.99, -8.1, 46.77], [-3.96, 0.05, 46.76], [-7.59, -4.36, 45.95], [-3.64, -2.0, 45.94], [-5.62, -3.18, 45.45], [-3.23, 0.35, 44.65], [-1.17, 1.73, 44.65], [-5.55, -0.8, 44.57], [-7.61, -2.18, 44.56], [-1.23, -0.65, 43.76], [-16.79, -9.59, 43.27], [-3.2, -1.83, 43.27], [-8.34, -2.48, 42.45], [-4.84, -0.51, 42.45], [-2.21, 1.04, 41.08], [-5.62, -3.18, 40.97], [-17.02, -9.79, 39.6], [-2.98, -1.64, 39.59], [-8.56, -2.67, 38.78], [-4.62, -0.32, 38.77], [-6.59, -1.5, 38.28], [-4.2, 2.04, 37.48], [-0.19, 0.04, 37.48], [-4.57, -2.49, 37.4], [-8.59, -0.49, 37.39], [-2.21, 1.04, 36.59], [-17.77, -7.91, 36.1], [-4.18, -0.14, 36.1], [-7.37, -4.16, 35.28], [-3.86, -2.2, 35.28], [-1.23, -0.65, 33.91], [-6.59, -1.5, 33.8], [-17.99, -8.1, 32.42], [-3.96, 0.05, 32.42], [-7.58, -4.35, 31.61], [-3.61, -2.01, 31.58], [-5.63, -3.19, 31.08], [-3.16, 0.22, 30.31], [-1.28, 1.82, 30.33], [-5.58, -0.86, 30.33], [-7.7, -2.18, 30.18], [-1.22, -0.62, 29.35], [-16.79, -9.52, 28.96], [-5.01, 1.46, 28.87], [-8.45, -2.64, 28.08], [-4.87, -0.68, 28.21], [-7.68, 0.02, 26.87]], "largest_force_eV_per_A": 0.03}, "notes_on_the_results": {"warnings": ["NaTmS₂'s bare levels, and so the dipole, are those of its partly filled plane, and may be far from a real surface's. So may the line-up, where the crystals hardly bond.", "BaCu₄S₃'s bare levels, and so the dipole, are those of its partly filled plane, and may be far from a real surface's. So may the line-up, where the crystals hardly bond.", "The joined cell has rearranged, moving an atom of Na in NaTmS₂ by 3.8 Å, and another search could end elsewhere.", "The calculated cell of BaCu₄S₃ differs in shape from its measured one by over 5%, so the fit and the strains may not be the real crystal's."]}, "run_times": ["structure search with the learned potential PET-MAD and D3 (200 atoms): 336 s on 16 vCPUs (AMD EPYC).", "r²SCAN+rVV10 potentials and edges of a bulk crystal in our DFT code, 2 runs (4 to 16 atoms): 7 to 8 s each on 16 vCPUs (AMD EPYC, Intel Xeon).", "HSE06 band edges of a bulk crystal in our DFT code (4 atoms): 19 s on 16 vCPUs (AMD EPYC).", "HSE06 band edges of a bulk crystal in our DFT code (16 atoms): 11 s on 16 vCPUs (AMD EPYC).", "r²SCAN+rVV10 relaxation of a slab in our DFT code, 3 runs (72 to 200 atoms): 171 to 2,533 s each on 16 vCPUs (Intel Xeon).", "r²SCAN+rVV10 single point of a slab in our DFT code (200 atoms): 566 s on 60 vCPUs (Intel Xeon).", "r²SCAN+rVV10 single point of a slab in our DFT code, 2 runs (72 to 128 atoms): 54 to 296 s each on 16 vCPUs (AMD EPYC)."]}